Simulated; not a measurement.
{"formula": "C6H7ClIN", "space_group": "Pca2_1", "property": "Bader charges", "method": {"name": "r²SCAN+rVV10, with Bader's analysis of the density", "program": "our DFT code", "known_error": "In our tests on over 100 crystals, our DFT code's and VASP's mean charges of an element differed by 0.01 e in the median, and by about 0.3 e at most, in perchlorates, where our DFT code's match a calculation with all the electrons."}, "notes": ["Sites are numbered by element in the order of the structure's list, and are given only where an element's atoms differ by 0.05 e or more.", "A Bader charge is not an oxidation state: in a salt it's usually smaller, and in an alloy it also counts how the atoms share the space.", "Our own script averages the atoms' charges, and gives any maximum of the density on a bond between two like atoms of a non-metal or metalloid to those atoms.", "The values leave out spin–orbit coupling.", "The remaining notes are on the crystal's structure and ground state.", "In a crystal of molecules, the gap in r²SCAN+rVV10 was typically 35 to 45% narrower than by G₀W₀ in our tests.", "With spin–orbit coupling a gap in r²SCAN+rVV10 is usually too narrow, so it needn't be nearer the real one than the gap without."], "values": {"mean_charges_e": {"C": 0.0, "H": 0.26, "N": -1.21, "I": 0.14, "Cl": -0.74}, "charges_of_unlike_sites_e": {"C1": -0.01, "C2": 0.0, "C3": 0.27, "C4": -0.27, "C5": 0.0, "C6": 0.0, "H1": 0.5, "H2": 0.08, "H3": 0.1, "H4": 0.5, "H5": 0.49, "H6": 0.08, "H7": 0.08}, "mean_basin_volumes_Å3": {"C": 11.3, "H": 5.0, "N": 13.9, "I": 47.1, "Cl": 37.4}}, "structure": {"cell": {"a": 9.766, "b": 10.807, "c": 8.064}, "sites": [["C", "4a", 0.0065, 0.2266, 0], ["C", "4a", 0.0088, 0.1009, 0.0361], ["C", "4a", 0.1084, 0.2761, 0.9002], ["C", "4a", 0.1128, 0.0272, 0.9714], ["C", "4a", 0.2133, 0.2038, 0.8372], ["C", "4a", 0.2157, 0.078, 0.8732], ["H", "4a", 0.0095, 0.4288, 0.8024], ["H", "4a", 0.0706, 0.9387, 0.6134], ["H", "4a", 0.0753, 0.7154, 0.5476], ["H", "4a", 0.1116, 0.4604, 0.9693], ["H", "4a", 0.1817, 0.4364, 0.7851], ["H", "4a", 0.2028, 0.0204, 0.3245], ["H", "4a", 0.2076, 0.2442, 0.2598], ["N", "4a", 0.1022, 0.407, 0.861], ["I", "4a", 0.1176, 0.8374, 0.0288], ["Cl", "4a", 0.169, 0.5491, 0.1759]], "relaxed_in": "r²SCAN+rVV10", "starting_structure": "a measured one from the Crystallography Open Database"}, "ground_state": {"method": "r²SCAN+rVV10", "program": "our DFT code", "energy_above_hull_meV_per_atom": 182, "magnetic_order": "none"}, "notes_on_the_results": {"notes": ["The basins leave out 5% of the cell, where the density is under 0.001 electrons per bohr³."]}, "run_times": {"this_property": ["Our DFT code, r²SCAN+rVV10 single point with Bader charges (64 atoms, 54 k-points): 70 s on 16 vCPUs (Intel Xeon)."]}}